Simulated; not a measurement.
{"formula": "WCo3", "space_group": "P6_3/mmc", "property": "a calculation that gave no result", "of": {"calculation": "a search for hops corrected by DFT", "settings": {"ion": "Co", "by": "interstitial", "directions": 1}}, "method": {"name": "a search for hops corrected by DFT, for the crystal as relaxed in r²SCAN", "program": "UPET 0.3.1, and the DFT code"}, "notes": ["Those differ slightly, which adds to the error of any difference between the runs, and can by itself fail a check.", "The remaining notes are on the crystal's structure and ground state.", "r²SCAN puts the magnetic metals Cr, Fe and Co too low in energy beside many of their compounds, so one that has been made can seem unstable, most of all where that element is among its competing phases.", "A non-collinear magnetic order, of which none was calculated, may be lower.", "r²SCAN can give a metal moments that are too large, or that the real one lacks, and can choose the wrong order."], "caution": "The crystal's structure or ground state is in some doubt; see the notes after the results.", "structure": {"cell": {"a": 5.071, "c": 4.131}, "sites": [["W", "2c", "1/3", "2/3", 0.25], ["Co", "6h", 0.8373, 0.6746, 0.25]], "relaxed_in": "r²SCAN", "starting_structure": "a measured one from the Crystallography Open Database"}, "ground_state": {"method": "r²SCAN", "program": "dft", "energy_above_hull_meV_per_atom": 88, "magnetic_order": "antiferromagnetic"}, "notes_on_the_results": {"notes": ["No barrier is given for interstitial Co, since a calculation of the supercell couldn't be completed. The search ran in the learned potential PET-OMat, in a supercell of 64 atoms that repeats every 8.3 Å, with the crystal's lattice held. The interstitial is neutral, since the crystal is a metal. As the potential relaxes it in this supercell, without DFT, the interstitial can rest in several forms. Form A is a pair of Co atoms 1.97 Å apart that share one Co site. Form B, which is 0.01 eV higher, is at (0.67, 0.33, 0.02), with 3 Co at 2.10 Å and 1 W at 2.16 Å (1 atom of W has moved 1.0 Å). In r²SCAN, form A is the lowest, and form B is as low. Energies are counted from the interstitial's lowest form, and the potential's values, in the same supercell, are in brackets. Those values, all of the potential's other figures below and the lengths of the hops come from structures that the potential relaxed and DFT didn't. The interstitial's hops calculated in r²SCAN are one from form A to form A, in which 3 atoms move together, by 1.03, 0.95 and 0.95 Å, with its saddle at 0.19 eV (0.05); one from form A to form B, in which 2 atoms move together, by 1.02 and 0.88 Å, at 0.54 eV (0.10). DFT's steps broke off before they had settled the saddle at 0.54 eV, so that energy is only the last step's, and is no result. The potential's own energies, on structures that it relaxed and DFT didn't, give 0.10 eV in this supercell. Taken as they stand, DFT's give a path in the ab plane at 0.54 eV. That figure comes from a run that broke down, so it is no result. For such a defect a potential can be much farther from DFT than for a simple ion in a salt. In the supercell the potential has 0.05 eV for the saddle that limits its own easiest path, and on the same structures, with no atom moved, a second potential, MACE-MPA-0, has −0.12 eV.", "The remaining notes are on the crystal's structure and ground state.", "In its magnetic order, a distortion strains the crystal by up to 0.6% and shifts atoms by up to 0.01 Å, which is averaged out in the structure that is given."]}, "run_times": {"this_calculation": ["The learned potential PET-OMat, relaxations and nudged elastic bands for an interstitial's hops, then single points of the smaller cell in MACE-MPA-0 (65 atoms, at least 8 paths, minima and saddles relaxed again with 193 atoms): 10 min on 16 vCPUs (Intel Xeon).", "The learned potential PET-OMat, finite-difference Hessian to precondition DFT's steps, 4 runs (65 atoms): 31 to 54 s each on 4 vCPUs, summing to 2.7 min.", "r²SCAN single point, 5 runs (65 atoms, 80 k-points, spin-polarised): 4.3 to 6.8 min each on 16 vCPUs (AMD EPYC), summing to 30 min.", "r²SCAN single point, 11 runs (65 atoms, 80 k-points, spin-polarised): 2.1 to 3.8 h each on 16 vCPUs (AMD EPYC), summing to 33 h.", "r²SCAN single point, with its SCF unconverged, 2 runs (65 atoms, 80 k-points, spin-polarised): 6.3 to 15 h each on 16 vCPUs (AMD EPYC).", "r²SCAN single point, out of memory (65 atoms, 80 k-points, spin-polarised): 4 s on 32 vCPUs (AMD EPYC).", "Together these used 874 vCPU-hours."]}}